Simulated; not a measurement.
{"material": "amorphous SiO₂/largely crystalline HfO₂ with an oxide layer of 75% Ac and 25% Gd", "family": "dipole layers between amorphous silica and largely crystalline hafnia", "design": {"dopant": "Gd", "codopant": "Ac", "share": 75}, "added_cations_1e14_per_cm2": {"Ac": 5.44, "Gd": 1.81}, "method": "Learned potentials made this structure. NEP89 quenched the two films, and PET-MAD relaxed them, and then, with every mass set to 25 u, melted the middle of the stack at 5000 K, held it at 3200 K for 4.5 ps, cooled it to 1400 K in 9 ps and then to 100 K, and relaxed it. r²SCAN in VASP at 420 eV (PAW, Γ point, dipole correction) then relaxed it for up to 12 steps, towards 0.12 eV/Å. Atoms tagged 0 stayed where the potentials put them, and those tagged 2 moved as one body. A threshold shift is the vacuum step of a blank, which is the same stack with a layer of HfO₂, less this stack's. The learned potential is poor for open 4f shells, so it melted Y in place of Gd, and only the DFT relaxation tells the two apart. There Gd is trivalent, with its 4f electrons held in the core, so their levels are left out of the gap. Our DFT code has no PAW file of Eu, Gd or Yb with 4f in the core, so VASP calculated these cells. The undoped ones are our DFT code's.", "check_against_measurements": "This method missed its check: for six elements, differences between mean shifts were 0.32 V off, where 0.25 was allowed and predicting no change gives 0.44. That supports a large change's direction, and not its size. The other quantities are unchecked. No measured shift was compared for Ac. Measured with Gd alone, in other stacks: about −0.35 V from a cap of unknown dose, though +0.11 V without the gate's silicon overlayer (Caraveo-Frescas et al., Applied Physics Letters, 2012).", "limits": "There is no silicon channel, gate metal or fixed charge, and the layer was put at the interface by hand. The potentials have no explicit long-range electrostatics. PET-MAD's energies favour large dipoles more than r²SCAN's do, so it probably exaggerates differences between layers. The slab's free faces can set its gap. The melt's height is fixed by an assumed volume for each oxide, which the added thickness mostly repeats.", "note": "This is one small glass. Its step scatters from glass to glass by 0.6 to 1.2 V, depending on the layer, so only the mean of many is a prediction. A state's shares are of its weight inside VASP's PAW spheres, and another division would give other shares.", "zero_of_the_shifts": "The blank only adds HfO₂ to HfO₂, which should shift nothing, yet its vacuum step lies 0.26 ± 0.05 V from that of the stack with no layer, for an unknown cause. So the zero of these shifts is unsure by about that much, and those from the blank were mostly more negative than the measured ones.", "threshold_shift_of_all_cells_V": {"mean": -0.62, "standard_error": 0.065, "cells": 128, "mean_from_the_stack_with_no_layer": -0.355}, "r2SCAN": {"vacuum_step_hafnia_less_silica_eV": -0.977, "slab_gap_eV": 4.017, "highest_filled_state_shares": {"O": 0.91, "Si": 0.0, "Hf": 0.06, "Ac": 0.03, "Gd": 0.0}, "lowest_empty_state_shares": {"O": 0.21, "Si": 0.0, "Hf": 0.71, "Ac": 0.04, "Gd": 0.03}, "threshold_shift_V": -0.594, "largest_force_left_eV_per_angstrom": 0.1, "dopants": {"Ac": {"effective_coordination_number": 5.96, "oxygen_bond_angstrom": 2.564, "share_of_its_oxygens_on_Si": 0.48, "share_of_its_oxygens_on_Hf": 0.62}, "Gd": {"effective_coordination_number": 5.19, "oxygen_bond_angstrom": 2.268, "share_of_its_oxygens_on_Si": 0.75, "share_of_its_oxygens_on_Hf": 0.33}}, "Si_O_Si_bridges": 40, "oxygens_on_one_Si": 17, "O_O_bonds": 0}, "structure_from_the_learned_potentials": {"cell_angstrom": [10.5, 10.5, 30.0], "elements": "O Si Si O O Si Si O O Si O O O O O O Si Si O O O O O Si O O O O O Si O O Si Si Si O O O O O Si O Si O O Si O Si O O O O O O Si Si Si O Si O Si O O O O O Si Si Si O O O O O O O Hf O O Hf Hf O Hf O Hf O O Hf O O O Hf O O Hf O Hf O O Hf O O O O Hf O O O Hf Hf O O O Hf O Hf O Hf O O O Hf O Hf O Hf O O O Hf O O Hf O O Hf O Hf O O O Hf O O Ac O Ac Ac O O O Ac O O Ac O Gd O Gd O O O O Ac", "tags": "01110110100100100000110011110000010110001101001101000110001101001101100012212112121121211212222111121122221221122221211121122112121112212211212211111111111111111111", "positions_angstrom": [[3.617, 1.126, 7.51], [9.924, 0.753, 12.091], [6.995, 1.865, 11.338], [7.615, 1.116, 10.024], [2.63, 7.328, 5.684], [7.188, 6.782, 12.054], [4.38, 0.769, 12.84], [6.095, 4.151, 5.921], [2.029, 2.07, 16.462], [1.507, 3.139, 6.306], [9.418, 0.23, 6.138], [2.248, 8.604, 10.071], [2.141, 4.634, 6.068], [0.182, 6.115, 6.13], [5.939, 2.93, 10.374], [10.441, 2.784, 5.974], [6.279, 2.517, 6.111], [1.749, 6.162, 6.46], [7.219, 9.412, 6.989], [8.988, 1.961, 8.06], [3.247, 10.458, 12.009], [8.315, 0.811, 12.395], [2.459, 2.173, 5.41], [8.832, 9.543, 7.09], [7.326, 3.117, 12.339], [4.491, 8.357, 11.276], [10.481, 7.639, 10.869], [2.048, 8.24, 12.555], [9.32, 8.074, 6.694], [2.61, 7.685, 8.779], [4.846, 8.746, 6.451], [6.202, 2.205, 7.71], [6.778, 5.261, 6.911], [1.879, 0.528, 17.121], [9.443, 6.507, 7.066], [10.149, 1.019, 10.467], [5.824, 0.871, 12.038], [1.699, 2.822, 7.901], [9.465, 6.393, 8.697], [7.808, 2.2, 5.659], [0.358, 8.131, 12.382], [5.971, 6.4, 10.941], [3.26, 8.761, 6.227], [0.088, 4.938, 10.758], [5.09, 1.649, 5.394], [9.194, 1.832, 6.436], [2.8, 1.8, 10.021], [3.004, 8.966, 11.446], [9.324, 9.931, 8.589], [7.263, 8.275, 12.555], [3.969, 6.852, 9.093], [2.619, 8.9, 7.705], [6.53, 4.688, 8.411], [10.372, 9.711, 12.532], [5.591, 7.513, 17.58], [3.077, 2.262, 8.538], [6.088, 8.315, 7.357], [6.265, 6.781, 6.866], [9.814, 6.266, 10.288], [0.13, 2.025, 12.785], [3.602, 1.123, 5.88], [5.971, 9.043, 17.298], [8.343, 5.433, 6.567], [1.749, 6.509, 8.067], [6.928, 5.702, 13.236], [0.049, 6.982, 13.46], [5.746, 3.326, 8.788], [9.035, 0.883, 9.28], [5.125, 7.479, 10.054], [5.972, 8.356, 8.989], [3.092, 10.142, 5.377], [4.138, 3.494, 8.638], [4.17, 2.707, 20.241], [0.255, 7.884, 22.6], [0.304, 9.635, 24.554], [10.076, 9.878, 19.951], [1.67, 9.633, 23.08], [4.94, 1.237, 18.264], [6.666, 2.696, 20.954], [6.919, 2.626, 23.098], [3.664, 8.08, 20.579], [5.508, 0.881, 22.61], [8.196, 2.62, 19.599], [7.632, 3.918, 18.249], [9.51, 4.377, 24.19], [1.716, 6.301, 16.559], [8.363, 9.631, 24.62], [0.517, 4.374, 20.36], [10.143, 5.277, 18.642], [8.03, 4.376, 22.811], [4.8, 4.556, 18.528], [6.919, 6.127, 23.098], [3.106, 9.631, 24.614], [8.364, 6.13, 24.62], [1.67, 2.632, 23.077], [4.809, 9.699, 20.538], [8.225, 5.784, 19.249], [2.082, 4.308, 18.876], [7.334, 0.725, 19.393], [6.922, 9.628, 23.093], [1.42, 2.653, 21.004], [1.883, 9.475, 20.971], [5.549, 2.626, 24.57], [5.503, 4.376, 22.612], [1.669, 6.133, 23.079], [2.785, 7.883, 22.796], [9.134, 7.589, 19.419], [8.033, 7.878, 22.806], [9.509, 7.879, 24.19], [5.116, 4.632, 20.58], [6.799, 5.797, 20.723], [5.504, 7.872, 22.611], [8.363, 2.626, 24.623], [9.511, 0.88, 24.188], [5.55, 6.125, 24.57], [3.549, 2.864, 18.261], [0.253, 4.382, 22.598], [5.44, 1.049, 20.252], [10.058, 2.017, 19.197], [0.402, 10.416, 17.073], [0.306, 2.632, 24.555], [3.294, 3.103, 15.004], [4.918, 2.294, 15.975], [4.252, 4.38, 24.192], [5.548, 9.629, 24.561], [3.059, 6.034, 17.984], [3.88, 6.086, 20.922], [2.787, 0.881, 22.794], [2.099, 7.603, 19.2], [4.252, 7.879, 24.192], [6.972, 6.615, 17.729], [8.764, 4.356, 15.434], [0.901, 0.848, 20.261], [2.783, 4.385, 22.796], [0.305, 6.13, 24.556], [0.414, 7.99, 20.33], [0.258, 0.886, 22.598], [4.253, 0.879, 24.19], [4.59, 4.547, 14.387], [9.004, 4.214, 20.518], [8.036, 0.879, 22.803], [5.179, 0.296, 16.42], [3.106, 2.632, 24.606], [3.106, 6.134, 24.611], [2.652, 6.341, 14.3], [3.78, 2.256, 13.09], [6.368, 4.541, 16.193], [0.343, 4.186, 16.699], [8.452, 6.17, 11.222], [4.602, 7.404, 18.86], [4.884, 10.496, 14.189], [9.255, 4.432, 13.187], [3.245, 4.264, 16.662], [3.278, 5.085, 12.064], [1.806, 3.337, 11.411], [4.63, 6.705, 16.501], [7.071, 10.092, 13.683], [2.214, 1.039, 18.712], [5.284, 4.398, 12.286], [3.178, 10.247, 16.525], [1.071, 6.153, 21.028], [1.586, 4.157, 14.351], [7.168, 0.205, 15.756], [8.677, 9.801, 17.962]]}, "structure_after_r2SCAN": {"cell_angstrom": [10.5, 10.5, 30.0], "elements": "O Si Si O O Si Si O O Si O O O O O O Si Si O O O O O Si O O O O O Si O O Si Si Si O O O O O Si O Si O O Si O Si O O O O O O Si Si Si O Si O Si O O O O O Si Si Si O O O O O O O Hf O O Hf Hf O Hf O Hf O O Hf O O O Hf O O Hf O Hf O O Hf O O O O Hf O O O Hf Hf O O O Hf O Hf O Hf O O O Hf O Hf O Hf O O O Hf O O Hf O O Hf O Hf O O O Hf O O Ac O Ac Ac O O O Ac O O Ac O Gd O Gd O O O O Ac", "tags": "01110110100100100000110011110000010110001101001101000110001101001101100012212112121121211212222111121122221221122221211121122112121112212211212211111111111111111111", "positions_angstrom": [[3.617, 1.126, 7.51], [9.875, 0.674, 12.078], [6.947, 1.759, 11.306], [7.587, 1.063, 9.974], [2.63, 7.328, 5.684], [7.142, 6.677, 12.033], [4.336, 0.699, 12.742], [6.095, 4.151, 5.921], [1.936, 1.824, 16.25], [1.507, 3.139, 6.306], [9.418, 0.23, 6.138], [2.192, 8.565, 10.064], [2.141, 4.634, 6.068], [0.182, 6.115, 6.13], [5.949, 2.88, 10.34], [10.441, 2.784, 5.974], [6.279, 2.517, 6.111], [1.749, 6.162, 6.46], [7.219, 9.412, 6.989], [8.988, 1.961, 8.06], [3.147, 10.406, 11.987], [8.254, 0.711, 12.309], [2.459, 2.173, 5.41], [8.832, 9.543, 7.09], [7.242, 2.968, 12.359], [4.451, 8.346, 11.263], [10.426, 7.596, 10.867], [1.991, 8.179, 12.54], [9.32, 8.074, 6.694], [2.61, 7.685, 8.779], [4.846, 8.746, 6.451], [6.202, 2.205, 7.71], [6.778, 5.261, 6.911], [1.802, 0.294, 16.928], [9.443, 6.507, 7.066], [10.128, 1.0, 10.465], [5.759, 0.741, 11.915], [1.699, 2.822, 7.901], [9.465, 6.393, 8.697], [7.808, 2.2, 5.659], [0.302, 8.064, 12.386], [5.929, 6.363, 10.908], [3.26, 8.761, 6.227], [0.039, 4.879, 10.711], [5.09, 1.649, 5.394], [9.194, 1.832, 6.436], [2.82, 1.768, 10.011], [2.943, 8.913, 11.44], [9.324, 9.931, 8.589], [7.234, 8.158, 12.558], [3.969, 6.852, 9.093], [2.619, 8.9, 7.705], [6.53, 4.688, 8.411], [10.315, 9.644, 12.53], [5.49, 7.298, 17.394], [3.077, 2.262, 8.538], [6.088, 8.315, 7.357], [6.265, 6.781, 6.866], [9.776, 6.22, 10.284], [0.047, 1.933, 12.806], [3.602, 1.123, 5.88], [5.877, 8.805, 17.015], [8.343, 5.433, 6.567], [1.749, 6.509, 8.067], [6.859, 5.583, 13.188], [-0.015, 6.912, 13.446], [5.746, 3.326, 8.788], [9.023, 0.872, 9.274], [5.117, 7.478, 10.055], [5.972, 8.356, 8.989], [3.092, 10.142, 5.377], [4.138, 3.494, 8.638], [4.088, 2.499, 20.055], [0.144, 7.652, 22.383], [0.192, 9.403, 24.338], [9.99, 9.617, 19.783], [1.558, 9.402, 22.863], [4.802, 0.972, 18.148], [6.563, 2.481, 20.774], [6.807, 2.395, 22.882], [3.576, 7.859, 20.386], [5.396, 0.65, 22.393], [8.096, 2.386, 19.43], [7.523, 3.693, 18.11], [9.399, 4.146, 23.974], [1.605, 6.135, 16.475], [8.251, 9.399, 24.404], [0.433, 4.154, 20.166], [10.042, 5.035, 18.495], [7.918, 4.145, 22.595], [4.694, 4.348, 18.345], [6.807, 5.896, 22.881], [2.994, 9.4, 24.398], [8.253, 5.899, 24.403], [1.558, 2.401, 22.861], [4.714, 9.475, 20.375], [8.124, 5.536, 19.083], [1.997, 4.068, 18.731], [7.205, 0.51, 19.233], [6.81, 9.397, 22.877], [1.278, 2.404, 20.806], [1.788, 9.25, 20.781], [5.437, 2.395, 24.354], [5.392, 4.145, 22.395], [1.557, 5.902, 22.863], [2.673, 7.652, 22.579], [9.05, 7.318, 19.28], [7.922, 7.647, 22.59], [9.397, 7.648, 23.973], [5.017, 4.398, 20.376], [6.704, 5.566, 20.548], [5.393, 7.641, 22.395], [8.252, 2.395, 24.407], [9.399, 0.648, 23.972], [5.438, 5.894, 24.354], [3.486, 2.648, 18.056], [0.142, 4.15, 22.382], [5.342, 0.825, 20.085], [9.913, 1.708, 18.974], [0.348, 10.133, 16.87], [0.194, 2.401, 24.339], [3.181, 2.969, 14.88], [4.726, 2.158, 15.997], [4.14, 4.149, 23.976], [5.436, 9.398, 24.344], [2.959, 5.816, 17.841], [3.797, 5.862, 20.71], [2.676, 0.649, 22.577], [2.011, 7.379, 19.042], [4.14, 7.648, 23.976], [6.878, 6.414, 17.593], [8.672, 4.19, 15.331], [0.787, 0.612, 20.035], [2.671, 4.154, 22.58], [0.193, 5.899, 24.34], [0.321, 7.752, 20.145], [0.146, 0.655, 22.382], [4.142, 0.648, 23.974], [4.485, 4.402, 14.309], [8.917, 3.957, 20.34], [7.924, 0.648, 22.587], [5.09, 0.128, 16.323], [2.995, 2.4, 24.39], [2.995, 5.902, 24.395], [2.588, 6.246, 14.241], [3.784, 2.2, 12.983], [6.289, 4.362, 16.041], [0.273, 3.937, 16.555], [8.397, 6.092, 11.178], [4.513, 7.229, 18.682], [4.828, 10.437, 14.105], [9.183, 4.318, 13.103], [3.062, 4.087, 16.524], [3.212, 5.094, 11.983], [1.736, 3.282, 11.419], [4.525, 6.482, 16.337], [7.03, 10.007, 13.643], [2.104, 0.83, 18.518], [5.192, 4.305, 12.214], [3.128, 10.02, 16.387], [0.986, 5.92, 20.842], [1.536, 3.992, 14.179], [7.096, 0.142, 15.733], [8.6, 9.562, 17.776]]}, "run_times": ["melt and quench of 2 cells with the learned potential PET-MAD, 64 runs (164 atoms): 2,941 to 5,178 s each on 4 vCPUs (AMD EPYC, Intel Xeon).", "r²SCAN relaxation in VASP, 128 runs (164 atoms): 1,108 to 4,688 s each on 16 vCPUs (AMD EPYC, Intel Xeon).", "HSE06 single point in VASP, 4 runs (164 atoms): 1,620 to 2,258 s each on 16 vCPUs (AMD EPYC, Intel Xeon)."]}